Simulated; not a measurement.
{"formula": "Ba2Ag2Au3", "space_group": "Cmcm", "property": "orbital make-up of the electronic states", "method": {"name": "r²SCAN, with Löwdin's projections of the states", "program": "our DFT code", "known_error": "In our tests on 61 crystals, our DFT code and VASP agreed within 0.05 eV on a centre and 1 point on a share nine times in ten, but another choice of orbitals often changes a share by 10 to 60% of itself, and typically moves a centre by 0.1 eV, or by 0.3 for an early metal's d and 0.7 for a metal's p."}, "notes": ["Our DFT code projects the states on free atoms' orbitals, made orthogonal by Löwdin's method, and our own script averages over energy, so counts and shares are approximate.", "A shell's centre is the mean energy of the middle 80% of its filled states, over all its element's atoms, and its marks are the means around their 10% and 90% points. Its count includes its share of the bonds, so a formally empty shell has one too.", "Energies are from the Fermi level, and states are counted down to −12 eV, or −17 for Ba 5p. A shell may have gaps between its marks, so its centre is a mean and needn't be a level. Weight in a distant band can pull a mark far out, and the centre too.", "Densities of states are of both spins, and are converged to about 5%, except beside narrow peaks and in dips. Those at the Fermi level are averaged over about 0.1 eV, so beside a steep edge they take in its tail.", "The empty d shell of Ba is projected on for the shares, and not for the counts.", "The d shell of Ba is wide enough to take in part of the neighbours' states, so its weight at the Fermi level can be too high.", "These states are calculated without spin–orbit coupling, which would split Au 5d and Ba 5p."], "caution": "Some of these results are doubtful; see the notes after them.", "values": {"filled_shells": {"Ba 5p": {"electrons_per_atom": 6.0, "centre_eV": -14.0, "lower_mark_eV": -14.3, "upper_mark_eV": -13.7}, "Ag 4d": {"electrons_per_atom": 9.9, "centre_eV": -4.64, "lower_mark_eV": -5.6, "upper_mark_eV": -3.4}, "Au 5d": {"electrons_per_atom": 9.8, "centre_eV": -4.46, "lower_mark_eV": -5.5, "upper_mark_eV": -3.3}}, "states_at_the_fermi_level_per_eV_per_atom": 0.26, "mean_states_per_eV_per_atom_in_ranges_from_the_fermi_level": {"−1.5 to 0 eV": 0.27, "−0.3 to 0 eV": 0.27, "0 to 0.3 eV": 0.35, "0 to 1.5 eV": 0.56}, "shares_at_the_fermi_level_percent": {"Ba 5d": 42, "Au 5d": 5, "Ag 4d": 2, "the rest": 50}, "states_at_the_fermi_level_per_eV_per_atom_of_its_element": {"Ba 5d": 0.39, "Ag 4d": 0.023, "Au 5d": 0.029}}, "structure": {"cell": {"a": 4.601, "b": 20.601, "c": 7.864}, "sites": [["Ba", "4c", 0, 0.0618, 0.25], ["Ba", "4c", 0, 0.8407, 0.25], ["Ag", "8f", 0, 0.309, 0.5615], ["Au", "4c", 0, 0.2244, 0.25], ["Au", "8f", 0, 0.4382, 0.0681]], "relaxed_in": "r²SCAN", "starting_structure": "a calculated one from the Alexandria database"}, "ground_state": {"method": "r²SCAN", "program": "our DFT code", "energy_above_hull_meV_per_atom": 30, "magnetic_order": "none"}, "notes_on_the_results": {"notes": ["Within 1.5 eV of the Fermi level the density of states, per eV and atom and averaged over about 0.1 eV, is highest (0.94) at +1.45 eV. Within 1.5 eV of the Fermi level it is lowest (0.099) at the lower end of that range.", "The rest of the states lies in shells that aren't named, such as most elements' outer s, or in no orbital, as between the atoms. At the Fermi level it is so large that the named shells are a poor description. Most metals' empty p shells aren't projected on, so their neighbours' counts and shares take in part of that weight."]}, "run_times": {"this_property": ["Our DFT code, r²SCAN single point with density of states, 2 runs (14 atoms, 320 k-points, 2,025-point k-mesh for the density of states): 2.9 to 3.5 min each on 16 vCPUs (Intel Xeon).", "Of these, the runs added for the analysis of the shells (methods run: r²SCAN) used 46 vCPU-minutes.", "Of these, the runs added for the analysis of the Fermi level (methods run: r²SCAN) used 57 vCPU-minutes.", "A calculation may also rest on runs that weren't added for it."]}}